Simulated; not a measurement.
{"formula": "Zr3Au4Al2", "space_group": "C2/m", "property": "Bader charges", "method": {"name": "r²SCAN, with Bader's analysis of the density", "program": "our DFT code", "known_error": "In our tests on over 100 crystals, our DFT code's and VASP's mean charges of an element differed by 0.01 e in the median, and by about 0.3 e at most, in perchlorates, where our DFT code's match a calculation with all the electrons."}, "notes": ["Sites are numbered by element in the order of the structure's list, and are given only where an element's atoms differ by 0.05 e or more.", "A Bader charge is not an oxidation state: in a salt it's usually smaller, and in an alloy it also counts how the atoms share the space.", "Our own script averages the atoms' charges, and gives any maximum of the density on a bond between two like atoms of a non-metal or metalloid to those atoms.", "Electrons between the atoms, as in an electride, count as an atom's unless the density has a maximum there.", "The values leave out spin–orbit coupling."], "caution": "The crystal's structure or ground state is in some doubt; see the notes after the results.", "values": {"mean_charges_e": {"Zr": 1.46, "Au": -1.77, "Al": 1.37}, "charges_of_unlike_sites_e": {"Zr1": 1.49, "Zr2": 1.44, "Au1": -1.98, "Au2": -1.57}, "mean_basin_volumes_Å3": {"Zr": 14.6, "Au": 25.5, "Al": 9.3}}, "structure": {"cell": {"a": 10.026, "b": 4.594, "c": 8.481, "beta": 122.7}, "sites": [["Zr", "2a", 0, 0, 0], ["Zr", "4i", 0.3377, 0, 0.3272], ["Au", "4i", 0.0687, 0, 0.3936], ["Au", "4i", 0.2912, 0, 0.9443], ["Al", "4i", 0.384, 0, 0.7144]], "relaxed_in": "r²SCAN", "starting_structure": "a calculated one from the Alexandria database"}, "ground_state": {"method": "r²SCAN", "program": "our DFT code", "energy_above_hull_meV_per_atom": 27, "magnetic_order": "ferrimagnetic", "kind_of_order_is_decided_in_this_method": false}, "notes_on_the_results": {"notes": ["The remaining notes are on the crystal's structure and ground state.", "The magnetic order is undecided, since the lowest states are too close to rank with confidence. DFT often gives a metal weak moments that the real one lacks, so this one's may not be real."]}, "run_times": {"this_property": ["Our DFT code, r²SCAN single point with Bader charges (9 atoms, 576 k-points, spin-polarised): 56 s on 16 vCPUs (AMD EPYC)."]}}